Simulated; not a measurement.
{"series": "3 layers of MoS₂, stacked as AbA BcB AbA", "what_changes": "the density of added electrons", "about": "These values are gathered from the members' own records, and the series may have further members that aren't given here. A pair of members is compared in the methods that have both. The methods disagree on it if two put it in opposite orders, each by more than any stated margin, and it's otherwise too close to tell if one is within that margin. Signs are counted likewise. A percentage is null where the mean size is within the margin. Agreement between methods doesn't show that they're right.", "quantities": [{"quantity": "the potential's step in the stack, in mV", "methods_and_checks": ["Plane-wave PAW DFT in VASP, for free-standing layers with static nuclei, each in its method's own structure. Each layer's type of structure is assumed, and it may never have been made in that form. A stacking's letters are its planes' sites from the bottom, with capitals for the anions and a space between layers. A step is the electrostatic potential in the vacuum above less that below. With carriers, r²SCAN+rVV10's steps are 38% off those measured in bilayers over one gate, and mostly too high. The atoms are held."], "members": [{"member": "−3×10¹³ electrons/cm²", "r²SCAN+rVV10": 0.0, "rev-vdW-DF2": 0.0, "rev-vdW-DF2 with spin–orbit coupling": 0.0, "LDA": 0.0}, {"member": "−1×10¹³ electrons/cm²", "r²SCAN+rVV10": 0.0, "rev-vdW-DF2": 0.0, "rev-vdW-DF2 with spin–orbit coupling": 0.0, "LDA": 0.0}, {"member": "−0.3×10¹³ electrons/cm²", "r²SCAN+rVV10": 0.0, "rev-vdW-DF2": 0.0, "rev-vdW-DF2 with spin–orbit coupling": 0.0, "LDA": 0.0}, {"member": "0×10¹³ electrons/cm²", "r²SCAN+rVV10": 0.0, "rev-vdW-DF2": 0.0, "rev-vdW-DF2 with spin–orbit coupling": 0.0, "LDA": 0.0}, {"member": "+0.3×10¹³ electrons/cm²", "r²SCAN+rVV10": 0.0, "rev-vdW-DF2": 0.0, "rev-vdW-DF2 with spin–orbit coupling": 0.0, "LDA": 0.0}, {"member": "+1×10¹³ electrons/cm²", "r²SCAN+rVV10": 0.0, "rev-vdW-DF2": 0.0, "rev-vdW-DF2 with spin–orbit coupling": 0.0, "LDA": 0.0}, {"member": "+3×10¹³ electrons/cm²", "r²SCAN+rVV10": 0.0, "rev-vdW-DF2": 0.0, "rev-vdW-DF2 with spin–orbit coupling": 0.0, "LDA": 0.0}], "agreement": {"margin": 0.5, "all methods": {"on_each_member's_sign": {"agree": 0, "disagree": 0, "too_close_to_tell": 7}, "on_each_pair's_order": {"agree": 0, "disagree": 0, "too_close_to_tell": 21}}, "rev-vdW-DF2 against r²SCAN+rVV10": {"on_each_member's_sign": {"agree": 0, "disagree": 0, "too_close_to_tell": 7}, "on_each_pair's_order": {"agree": 0, "disagree": 0, "too_close_to_tell": 21}, "mean_difference": 0.0, "mean_absolute_difference_as_percent_of_the_mean_size": null, "mean_absolute_difference_in_changes_between_members_as_percent_of_their_mean_size": null}, "rev-vdW-DF2 with spin–orbit coupling against r²SCAN+rVV10": {"on_each_member's_sign": {"agree": 0, "disagree": 0, "too_close_to_tell": 7}, "on_each_pair's_order": {"agree": 0, "disagree": 0, "too_close_to_tell": 21}, "mean_difference": 0.0, "mean_absolute_difference_as_percent_of_the_mean_size": null, "mean_absolute_difference_in_changes_between_members_as_percent_of_their_mean_size": null}, "LDA against r²SCAN+rVV10": {"on_each_member's_sign": {"agree": 0, "disagree": 0, "too_close_to_tell": 7}, "on_each_pair's_order": {"agree": 0, "disagree": 0, "too_close_to_tell": 21}, "mean_difference": 0.0, "mean_absolute_difference_as_percent_of_the_mean_size": null, "mean_absolute_difference_in_changes_between_members_as_percent_of_their_mean_size": null}}}]}